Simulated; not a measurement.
{"formula": "Fe6ZnGe", "space_group": "P-6m2", "property": "optical response and colour of a metal", "method": {"name": "r²SCAN", "program": "dft", "known_error": "In our tests on 21 metals, its reflectance near 633 nm missed the measured one by 4 percentage points in the median, but by 19 to 28 in copper, TiN and AuAl₂, and in an earlier test by 38 in VN."}, "notes": ["The spectrum is that of independent particles, without local fields or spin–orbit coupling. The free electrons' damping isn't calculated, but taken as 0.1 eV. The transitions between bands are smeared by 0.1 eV, and their lifetimes, which would smooth peaks and dips, are left out.", "A reflectance is a flat surface's at normal incidence, and the colour is that of its mirror reflection in daylight. They and ε are means over polarisations. The film is free-standing and has that mean ε, and the sunlight is AM1.5G. The sphere is far smaller than the wavelength, and a value for a range is a mean over photon energy.", "These are the figures of the magnetic order that is given, and can change much with that order. The plasma energy and colour can be far off if the moments are false.", "The lowest plasmon is taken as the first energy at which ε₁ rises through zero with an ε₂ under 2, or under 5 if that zero is sharp. The strongest peak of energy loss can lie far higher. Over 8 eV ε₁ often grazes zero, so the plasmon can be many eV wide, and another zero could have counted. Its energy hasn't been tested against measurement.", "The remaining notes are on the crystal's structure and ground state.", "r²SCAN puts the magnetic metals Cr, Fe and Co too low in energy beside many of their compounds, so one that has been made can seem unstable, most of all where that element is among its competing phases.", "r²SCAN can give a metal moments that are too large, or that the real one lacks, and can choose the wrong order."], "structure": {"cell": {"a": 5.168, "c": 4.216}, "sites": [["Fe", "3j", 0.5067, 0.4933, 0], ["Fe", "3k", 0.8268, 0.1732, 0.5], ["Zn", "1a", 0, 0, 0], ["Ge", "1d", "1/3", "2/3", 0.5]], "relaxed_in": "r²SCAN", "starting_structure": "a calculated one from the Alexandria database"}, "values": {"unscreened_plasma_energy_of_free_electrons_eV": 4.36, "least_unscreened_plasma_energy_over_polarisations_eV": 3.82, "polarisation_of_plasmon_and_onset": "along c", "lowest_plasmon_eV": 17.03, "interband_onset_eV": null, "reflectance_percent": {"450 nm": 56, "550 nm": 56, "633 nm": 57, "650 nm": 58}, "permittivity_at_633_nm": {"ε1": -2.0, "ε2": 22}, "interband_ε2": {"0.5 eV": 75, "0.75 eV": 48, "1 eV": 34, "1.25 eV": 27, "1.5 eV": 27, "2 eV": 22, "3 eV": 14, "5 eV": 6.6}, "plasmonic_quality_−ε1/ε2_at_633_nm": 0.09, "colour_CIELAB": {"L*": 80, "a*": 0, "b*": 0, "C*": 0}, "sunlight_absorbed_by_an_opaque_piece_percent": 39, "daylight_through_a_10_nm_film_percent": 21, "width_of_hyperbolic_range_eV": 0.0, "absorption_of_a_small_sphere_in_water_um2_per_um3": {"400 to 700 nm": 14, "700 to 1350 nm": 5.0}, "mean_interband_ε2_from_800_to_2500_nm": 39}, "ground_state": {"method": "r²SCAN", "program": "dft", "energy_above_hull_meV_per_atom": 45, "magnetic_order": "ferromagnetic"}, "notes_on_the_results": {"notes": ["The free electrons' plasma energy is 4.36 eV (3.8 across c and 5.3 along c). The plasmon is given for light polarised along c, where the crystal conducts best. That polarisation's ε₁ first rises through zero at 2.11 eV, but with an ε₂ of 19 that is too damped to count as a plasmon. The lowest zero that is sharp, or has little loss, is the plasmon at 17.03 eV.", "Up to 8 eV, the mean ε₂ of the transitions between bands has a local peak of 7.6 at 6.9 eV. For light polarised along c, the ε₂ of the transitions between bands is already over 1 at 0.3 eV, the lowest energy that is looked at, so no onset is given. A clear window, in which it stays under 1 just above the plasmon, is looked for only where the plasmon lies under 5 eV.", "At 633 nm, depending on the polarisation, it reflects 58% across c and 55% along c, a contrast of 3 points.", "The absorption of a small sphere of it in water has no strong, clear peak between 0.5 and 5 eV, but rises to 68 μm² per μm³ by 5 eV. The sphere's plasmon needs ε₁ near −3.5 and a small ε₂.", "From 5.19 eV to 5.53 eV, ε₁ is negative for one polarisation and positive for another, and that is the widest of several such stretches. But to count as hyperbolic it has to be larger in size than ε₂ in both, and no such range is 0.05 eV wide. Within that stretch it comes nearest at 5.36 eV, where ε is −0.81 + 6.3i across c and 0.28 + 6.6i along c."]}, "run_times": {"this_property": ["r²SCAN single point with independent-particle optics (8 atoms, 1,200 k-points, 132 bands, k·p interpolation between the k-points, spin-polarised): 4.1 min on 4 vCPUs (AMD EPYC)."]}}